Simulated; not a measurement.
{"formula": "Ca2SnGe2", "space_group": "P4/mbm", "property": "barrier to an atom's migration", "of": {"atom": "Ca", "mechanism": "vacancy", "path": "the easiest that leads in all three directions"}, "method": {"name": "r²SCAN in a supercell, on paths from nudged elastic bands in the learned potential PET-MAD", "program": "The DFT code, with UPET 0.3.1 and ASE 3.30 for the paths", "known_error": ""}, "notes": ["The barrier is the least energy, above the lowest form of one isolated vacancy, at which the hops that were found join into one network in three directions. The energy to make the vacancy, its binding to other defects, and zero-point motion are left out.", "The supercell has 60 atoms and repeats every 10.5 Å, with the crystal's lattice held. The vacancy is neutral, since the crystal is a metal.", "The potential's own figures and the size corrections come from structures that the learned potential PET-MAD relaxed and DFT didn't. The potential was trained on r²SCAN.", "Each energy has its own size correction, for the strain between the defect and its periodic copies, which the potential finds in a cell of 240 atoms.", "The search follows a limited number of forms and hops, and can miss a lower path.", "Fixed settings of the search for hops, unless a run says otherwise: BFGS relaxes the defect's forms to 0.015 eV/Å or for 150 steps, whichever comes first. Each hop is first relaxed halfway along, in up to 5 of the roomiest ways past the atoms in between. Only hops that may bear on a barrier, and a few more, get a band, by one of those ways. Another way gets one only if its middle lies below that band's top, so a lower way can be missed. A band starts with 5 to 9 images between its ends, and has springs of 1 eV/Å² and the improved tangent. FIRE moves it to 0.3 eV/Å or for 25 steps, and then, with its top image climbing and looser limits for the others, to 0.04 eV/Å or for 80 steps. A band that passes a resting place is split there. A top image that hasn't settled is then moved on its own, by BFGS. A hop is given up if its ends relax to other places, if over 0.12 eV/Å is left on its top image, or if an atom jumps over 2.2 Å between images. In a larger cell BFGS relaxes each form and saddle to 0.01 eV/Å or for 110 steps, with a saddle kept from moving along its unstable mode, or along its band if none is found. It counts as lost there if its fastest atom's distance to one of its 4 nearest neighbours changes by over 0.3 Å. Any band still running 120 minutes into the search is stopped, and so is any relaxation at 180 minutes.", "Fixed settings of the denser bands in PET-MAD: up to 12 hops that still have no saddle, and may decide the easiest path or the barrier that was asked for, get such bands from two starts, and keep the lower. Those have 7 to 35 images between their ends, whatever number the run has set, and springs of 5 eV/Å². FIRE moves them whole for up to 250 steps, and only then do their top images climb, by BFGS. They are given up 220 minutes into the search, and in this potential the search's other two limits on time are 180 minutes longer than usual.", "Fixed settings of DFT's correction of a hop: it takes up to 10 quasi-Newton steps, which start from the potential's force constants and move no atom over 0.2 Å. They end once the next is predicted to change the energy by under 0.02 eV, or 0.06 after the last that is allowed, and that change is added. A saddle whose first forces reach 0.15 eV/Å (rms) is also tested by a step off it, if any step is left.", "The values leave out spin–orbit coupling."], "structure": {"cell": {"a": 7.414, "c": 4.457}, "sites": [["Ca", "4g", 0.1773, 0.6773, 0], ["Sn", "2b", 0, 0, 0.5], ["Ge", "4h", 0.381, 0.881, 0.5]], "relaxed_in": "r²SCAN", "starting_structure": "a calculated one from the Materials Project"}, "values": {"barrier_in_all_three_directions_eV": 2.3, "hops_calculated_in_DFT": [{"between": "two Ca sites", "length_Å": 4.46, "direction": "along c", "saddle_above_the_lowest_form_eV": 2.3}], "neighbours_of_the_moving_atom": {"at_the_limiting_saddle": "3 Ge at 2.60 to 2.71 Å and 2 Sn at 3.02 Å", "nearest_other_atom_there": "Ca at 4.37 Å", "nearest_Ge_there_had_they_not_moved": "2.05 to 2.31 Å", "nearest_Ge_when_it_is_on_its_lattice_site": "6 at 3.09 to 3.16 Å"}, "size_correction_in_the_barrier_eV": -0.43, "by_the_learned_potential_alone": {"barrier_in_all_three_directions_eV": 2.21, "energies_along_the_limiting_hop_without_size_correction_eV": [0.0, 0.31, 1.01, 1.83, 2.41, 2.64, 2.36, 1.71, 0.95, 0.3, 0.0], "limiting_hop_bows_by_Å": 0.0}}, "ground_state": {"method": "r²SCAN", "program": "dft", "energy_above_hull_meV_per_atom": 19, "magnetic_order": "none"}, "notes_on_the_results": {"notes": ["For the vacancy, DFT's energy is that of a structure which the potential relaxed and DFT didn't, since DFT's forces on it were already small. The path also needs 1 other kind of hop, with a lower saddle, which this calculation left to the potential. Only hops between Ca's own sites were tried, though in an alloy a path through another element's may be lower.", "On the potential's vacancy and saddle, r²SCAN found forces of 0.05 eV/Å (rms). Relaxing the saddle in r²SCAN moved atoms by up to 0.04 Å. That took 1 step for the saddle.", "Of 6 candidate hops, the potential has a finished band for 4. With no correction for the cell's size, it has the limiting hop's top at 2.64 eV. The lowest hops that this calculation left to the potential are one of 3.86 Å in the ab plane, with its top at 1.20 eV; one of 3.72 Å along ⟨110⟩, at 1.76 eV; one of 5.46 Å along ⟨210⟩, at 2.81 eV. Those with no finished band include one of 5.80 Å, whose roughly relaxed middle lies at 4.22 eV.", "The easiest path, which crosses the crystal in the ab plane, takes 1.21 eV, by a calculation that rests partly on structures which only the potential relaxed.", "In the supercell the potential has 1.20 eV for the saddle that limits its own easiest path, and on the same structures, with no atom moved, a second potential, PET-OMat, has 1.19 eV."]}, "run_times": {"this_property": ["The learned potential PET-MAD, relaxations and nudged elastic bands for a vacancy's hops, then single points of the smaller cell in PET-OMat (59 atoms, at least 4 paths, minima and saddles relaxed again with 239 atoms): 76 s on 16 vCPUs (Intel Xeon).", "The learned potential PET-MAD, finite-difference Hessian to precondition DFT's steps, 2 runs (59 atoms): 36 to 53 s each on 4 vCPUs (AMD EPYC).", "r²SCAN single point, 3 runs (59 atoms, 36 k-points): 59 s to 1.7 min each on 16 vCPUs, summing to 4.0 min.", "Together these used 90 vCPU-minutes."]}}